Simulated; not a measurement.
{"formula": "Ba5PdAu4", "space_group": "P4/mmm", "property": "relaxed structure and formation energy", "method": {"name": "r²SCAN", "program": "our DFT code", "known_error": "On alloys and other crystals with few anions or none in our tests, it missed measured formation enthalpies by 0.05 eV per atom and volumes by 1.5% on average. Its competing phases and elements may have used any of our builds. Put on one zero, their energies agreed within 0.13 meV per atom in nine of ten, but about one magnetic run in fifty ended in another state."}, "notes": ["A learned potential took the relaxation's first steps, and DFT finished it. No distortion of lower symmetry was looked for, except any that an order of spins or orbitals brings, so the crystal may be unstable against one.", "The values with spin–orbit coupling rest on a further run, with no atom moved. All the others leave it out. In our tests on six compounds, our DFT code and VASP differed by 0.01 eV per atom on average in the coupling's effect on the formation energy.", "The hull is built from a list of measured and predicted phases of these elements, in the same method. Most of those were relaxed by a learned potential and then loosely by DFT, which in a few left the potential's cell as it was.", "In our tests the cohesive energies of 22 transition metals missed by 0.4 eV per atom on average, and a compound carries its elements' errors in proportion.", "The states at the Fermi level are averaged over about 0.1 eV.", "A label such as Ba1 counts that element's sites, in the structure's order.", "The formation energy is relative to bcc Ba, fcc Pd (ferromagnetic in r²SCAN, unlike the real metal; the moments lower that metal by about 10 meV per Pd atom) and fcc Au.", "Our list of phases has no other structure of this formula, so none was compared."], "values": {"formation_energy_eV_per_atom": -0.718, "energy_above_hull_meV_per_atom": 33, "cohesive_energy_eV_per_atom": 3.52, "band_gap_eV": 0.0, "states_at_fermi_level_per_eV_per_atom": 0.74, "unenhanced_sommerfeld_coefficient_mJ_per_K2_per_mol_of_atoms": 1.75, "density_g_per_cm3": 8.46, "volume_Å3_per_atom": 31.05, "magnetic_order": "none", "formation_energy_with_spin_orbit_eV_per_atom": -0.705, "band_gap_with_spin_orbit_eV": 0.0, "states_at_fermi_level_with_spin_orbit_per_eV_per_atom": 0.72, "dimensions_of_bonding": 3, "is_polar": false, "nearest_neighbours_Å": {"Ba–Pd": 3.37, "Ba–Au": 3.43}, "neighbours": {"Ba1": "8 Au at 3.44 Å and 6 Ba (4 at 3.96 and 2 at 4.00 Å)", "Ba2": "8 Au (4 at 3.43 and 4 at 3.45 Å) and 6 Ba (4 at 3.96 and 2 at 4.00 Å)", "Ba3": "4 Pd at 3.37 Å, 4 Au at 3.46 Å and 6 Ba (1 at 3.75, 4 at 3.96 and 1 at 4.00 Å)", "Pd": "8 Ba at 3.37 Å [cube]", "Au1": "8 Ba (4 at 3.44 and 4 at 3.45 Å)", "Au2": "8 Ba (4 at 3.43 and 4 at 3.46 Å)"}, "shortest_distances_of_other_pairs_Å": {"Pd–Au": 3.91, "Pd–Pd": 3.96, "Au–Au": 3.96}, "lowest_mixture_of_other_formulas": [{"formula": "BaAu", "space_group": "Pnma", "share_of_atoms": 0.6, "formation_energy_eV_per_atom": -0.789, "structure_is_from": "the Materials Project"}, {"formula": "Ba2PdAu", "space_group": "P2_1/m", "share_of_atoms": 0.4, "formation_energy_eV_per_atom": -0.693, "structure_is_from": "OQMD"}], "energy_above_that_mixture_meV_per_atom": 33}, "structure": {"cell": {"a": 3.963, "c": 19.763}, "sites": [["Ba", "1a", 0, 0, 0], ["Ba", "2g", 0, 0, 0.2026], ["Ba", "2g", 0, 0, 0.4052], ["Pd", "1d", 0.5, 0.5, 0.5], ["Au", "2h", 0.5, 0.5, 0.1011], ["Au", "2h", 0.5, 0.5, 0.3024]], "relaxed_in": "r²SCAN", "before_relaxation": {"source": "a calculated one from the Alexandria database", "space_group": "P4/mmm", "cell": {"a": 4.017, "c": 19.997}, "sites": [["Ba", "1a", 0, 0, 0], ["Ba", "2g", 0, 0, 0.2025], ["Ba", "2g", 0, 0, 0.405], ["Pd", "1d", 0.5, 0.5, 0.5], ["Au", "2h", 0.5, 0.5, 0.1012], ["Au", "2h", 0.5, 0.5, 0.3027]]}}, "notes_on_the_results": {"notes": ["No lower state came from starting with parallel or opposed spins."]}, "run_times": {"relaxation_and_ground_state": ["The learned potential PET-MAD, first guess at the structure, which DFT may not use (10 atoms): 9 s on 4 vCPUs (AMD EPYC).", "Our DFT code, r²SCAN single point, 9 runs (10 atoms): from 10 s (100 k-points, light settings) to 19 s (98 k-points, spin-polarised, light settings) on 4 vCPUs (AMD EPYC), summing to 2.1 min.", "Our DFT code, r²SCAN single point, 4 runs (20 atoms, spin-polarised, light settings): from 11 s (50 k-points) to 15 s (81 k-points) on 16 vCPUs (AMD EPYC), summing to 52 s.", "Our DFT code, r²SCAN relaxation (10 atoms, 128 k-points, 4 steps): 11 s on 16 vCPUs (AMD EPYC).", "Our DFT code, r²SCAN single point with band energies (10 atoms, 144 k-points, bands at 96 k-points): 13 s on 16 vCPUs (AMD EPYC).", "Our DFT code, r²SCAN single point with density of states (10 atoms, 98 k-points, 784-point k-mesh for the density of states): 16 s on 16 vCPUs (AMD EPYC).", "Our DFT code, r²SCAN+SOC single point with density of states (10 atoms, 98 k-points, 784-point k-mesh for the density of states): 29 s on 16 vCPUs (AMD EPYC).", "Together these used 41 vCPU-minutes."]}}